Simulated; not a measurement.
{"series": "A free film of polar orthorhombic (Pca2₁) ZrO2 with (111) faces, 5 layers of cations thick, at +3% biaxial strain", "what_changes": "what cancels the polarisation's bound charge", "about": "These values are gathered from the members' own records, and the series may have further members that aren't given here. A pair of members is compared in the methods that have both. The methods disagree on it if two put it in opposite orders, each by more than any stated margin, and it's otherwise too close to tell if one is within that margin. Signs are counted likewise. A percentage is null where the mean size is within the margin. Agreement between methods doesn't show that they're right.", "quantities": [{"quantity": "the film's gap, in eV", "methods_and_checks": [{"for": ["nothing"], "about": "Single points, in VASP unless another code is named, on r²SCAN+rVV10 structures that the learned potential PET-MAD searched, at 0 K with static nuclei. One-shot HSE06 is HSE06's energy and levels on r²SCAN+rVV10's orbitals, without self-consistency. The crystals' ionisation energies in HSE06, one-shot or self-consistent, against 9 from photoemission on oxides and GaN: 7% off on average (our mark is 10%), and 3 are too large in size; the changes between them are 71% off (mark 50%), and 24 of 27 go the right way. This missed our marks. A search with twice the effort, from another seed, found a lower form, by over 0.02 J/m², in 0 of 40 bare films that keep their phase. The largest gain was 0.00 J/m², or 0% of their mean surface energy. The records give the forms so found, but a film with no such start may have missed as much. One-shot gaps are wider than self-consistent ones by 10% in TiO2, 32% in CeO2, and within 5% of them in our other compounds that had both."}, {"for": ["1 × (OH⁻ added on the polarisation's positive face and H⁺ added on its negative one)"], "about": "Single points, in VASP unless another code is named, on r²SCAN+rVV10 structures that the learned potential PET-MAD searched, at 0 K with static nuclei. One-shot HSE06 is HSE06's energy and levels on r²SCAN+rVV10's orbitals, without self-consistency. The crystals' ionisation energies in HSE06, one-shot or self-consistent, against 9 from photoemission on oxides and GaN: 7% off on average (our mark is 10%), and 3 are too large in size; the changes between them are 71% off (mark 50%), and 24 of 27 go the right way. This missed our marks. A search with twice the effort, from another seed, found a lower form, by over 0.02 J/m², in 3 of 34 films with an ending or moved ions that keep their phase. The largest gain was 0.09 J/m², or 8% of their mean surface energy. The records give the forms so found, but a film with no such start may have missed as much. With hydrogen on the faces, the levels depend on which of several nearly tied arrangements is lowest. In 33 of our first 94 watered films with several forms, those within 0.1 eV of each other differed by over 0.5 eV in the vacuum's step, and by up to 1.9 eV, or 30% of an ionisation energy. One-shot gaps are wider than self-consistent ones by 10% in TiO2, 32% in CeO2, and within 5% of them in our other compounds that had both."}], "members": [{"member": "nothing", "note": "Its faces have over 11 μC/cm² of uncancelled charge.", "r²SCAN+rVV10": 3.72, "one-shot HSE06": 4.92}, {"member": "1 × (OH⁻ added on the polarisation's positive face and H⁺ added on its negative one)", "r²SCAN+rVV10": 4.15, "one-shot HSE06": 5.36}], "agreement": {"margin": 0.05, "one-shot HSE06 against r²SCAN+rVV10": {"on_each_member's_sign": {"agree": 2, "disagree": 0}, "on_each_pair's_order": {"agree": 1, "disagree": 0}, "mean_difference": 1.2, "mean_absolute_difference_as_percent_of_the_mean_size": 30.6, "mean_absolute_difference_in_changes_between_members_as_percent_of_their_mean_size": 2.3}}}, {"quantity": "the vacuum's level beside the polarisation's negative face, over that beside its positive one, in eV", "methods_and_checks": [{"for": ["nothing"], "about": "Single points, in VASP unless another code is named, on r²SCAN+rVV10 structures that the learned potential PET-MAD searched, at 0 K with static nuclei. One-shot HSE06 is HSE06's energy and levels on r²SCAN+rVV10's orbitals, without self-consistency. It hasn't been checked against measurements. A search with twice the effort, from another seed, found a lower form, by over 0.02 J/m², in 0 of 40 bare films that keep their phase. The largest gain was 0.00 J/m², or 0% of their mean surface energy. The records give the forms so found, but a film with no such start may have missed as much."}, {"for": ["1 × (OH⁻ added on the polarisation's positive face and H⁺ added on its negative one)"], "about": "Single points, in VASP unless another code is named, on r²SCAN+rVV10 structures that the learned potential PET-MAD searched, at 0 K with static nuclei. One-shot HSE06 is HSE06's energy and levels on r²SCAN+rVV10's orbitals, without self-consistency. It hasn't been checked against measurements. A search with twice the effort, from another seed, found a lower form, by over 0.02 J/m², in 3 of 34 films with an ending or moved ions that keep their phase. The largest gain was 0.09 J/m², or 8% of their mean surface energy. The records give the forms so found, but a film with no such start may have missed as much. With hydrogen on the faces, the levels depend on which of several nearly tied arrangements is lowest. In 33 of our first 94 watered films with several forms, those within 0.1 eV of each other differed by over 0.5 eV in the vacuum's step, and by up to 1.9 eV, or 30% of an ionisation energy."}], "members": [{"member": "nothing", "note": "Its faces have over 11 μC/cm² of uncancelled charge.", "r²SCAN+rVV10": 0.38, "r²SCAN": 0.38, "PBEsol": 0.34, "LDA": 0.34}, {"member": "1 × (OH⁻ added on the polarisation's positive face and H⁺ added on its negative one)", "r²SCAN+rVV10": -0.79, "r²SCAN": -0.8, "PBEsol": -0.72, "LDA": -0.73}], "agreement": {"margin": 0.05, "all methods": {"on_each_member's_sign": {"agree": 2, "disagree": 0}, "on_each_pair's_order": {"agree": 1, "disagree": 0}}, "r²SCAN against r²SCAN+rVV10": {"on_each_member's_sign": {"agree": 2, "disagree": 0}, "on_each_pair's_order": {"agree": 1, "disagree": 0}, "mean_difference": -0.005, "mean_absolute_difference_as_percent_of_the_mean_size": 0.9, "mean_absolute_difference_in_changes_between_members_as_percent_of_their_mean_size": 0.9}, "PBEsol against r²SCAN+rVV10": {"on_each_member's_sign": {"agree": 2, "disagree": 0}, "on_each_pair's_order": {"agree": 1, "disagree": 0}, "mean_difference": 0.015, "mean_absolute_difference_as_percent_of_the_mean_size": 9.4, "mean_absolute_difference_in_changes_between_members_as_percent_of_their_mean_size": 9.4}, "LDA against r²SCAN+rVV10": {"on_each_member's_sign": {"agree": 2, "disagree": 0}, "on_each_pair's_order": {"agree": 1, "disagree": 0}, "mean_difference": 0.01, "mean_absolute_difference_as_percent_of_the_mean_size": 8.5, "mean_absolute_difference_in_changes_between_members_as_percent_of_their_mean_size": 8.5}}}, {"quantity": "the polar shift in the film's middle, as a percentage of the crystal's", "methods_and_checks": [{"for": ["nothing"], "about": "Single points, in VASP unless another code is named, on r²SCAN+rVV10 structures that the learned potential PET-MAD searched, at 0 K with static nuclei. One-shot HSE06 is HSE06's energy and levels on r²SCAN+rVV10's orbitals, without self-consistency. It hasn't been checked against measurements. A search with twice the effort, from another seed, found a lower form, by over 0.02 J/m², in 0 of 40 bare films that keep their phase. The largest gain was 0.00 J/m², or 0% of their mean surface energy. The records give the forms so found, but a film with no such start may have missed as much."}, {"for": ["1 × (OH⁻ added on the polarisation's positive face and H⁺ added on its negative one)"], "about": "Single points, in VASP unless another code is named, on r²SCAN+rVV10 structures that the learned potential PET-MAD searched, at 0 K with static nuclei. One-shot HSE06 is HSE06's energy and levels on r²SCAN+rVV10's orbitals, without self-consistency. It hasn't been checked against measurements. A search with twice the effort, from another seed, found a lower form, by over 0.02 J/m², in 3 of 34 films with an ending or moved ions that keep their phase. The largest gain was 0.09 J/m², or 8% of their mean surface energy. The records give the forms so found, but a film with no such start may have missed as much. With hydrogen on the faces, the levels depend on which of several nearly tied arrangements is lowest. In 33 of our first 94 watered films with several forms, those within 0.1 eV of each other differed by over 0.5 eV in the vacuum's step, and by up to 1.9 eV, or 30% of an ionisation energy."}], "members": [{"member": "nothing", "note": "Its faces have over 11 μC/cm² of uncancelled charge.", "r²SCAN+rVV10": 59.0}, {"member": "1 × (OH⁻ added on the polarisation's positive face and H⁺ added on its negative one)", "r²SCAN+rVV10": 113.0}]}]}